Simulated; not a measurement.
{"property": "core-level binding energies and their shifts (XPS)", "surface": "bare AlN(10-10)", "species": "AcOH (acetic acid), after a reaction on the surface. It is split into C2H3O2 (bonded to the surface's Al) and H (bonded to the surface's N). Within the adsorbate 1 O–H bond opened.", "structure_from": "r²SCAN+rVV10 in our DFT code relaxed it, after a search with a learned potential. That search was for the whole adsorbate and met this product on the way, so other products may lie lower, and the barrier to it wasn't calculated. In that functional it lies at -4.76 eV from the clean slab and the free adsorbate.", "series": ["Core levels of the products of the adsorption of AcOH on the bare nonpolar faces of hexagonal semiconductors, changing the compound", "Core levels of the products of the adsorption of AcOH on AlN(10-10), changing how the surface is ended"], "slab": "The slab was cut from the bulk crystal, with 4 bilayers and a bare, relaxed back. The lowest 2 are held. Here its cell has 48 Al, 48 N, 2 C, 2 O and 4 H in all, on 0.93 nm², which makes 1.08 of the added species per nm².", "definition": "A binding energy is the energy that takes one electron out of that atom's core shell, with the other electrons relaxed and the nuclei held, as in the main line of an X-ray photoelectron spectrum (XPS). It counts from the clean face's vacuum level, with the substrate's own lines held where they are on the clean face, as spectra are aligned in practice. A measured spectrum counts from the sample's Fermi level, and so lies several eV lower, so it's the distances between the lines here, the substrate's included, that compare with one. A shift is this line less the other, so that a positive one is a higher binding energy. Its initial-state part is the change in the depth of the shell's Kohn–Sham level without a hole, and its final-state part is the rest, which is negative where the hole is better screened. Satellites, multiplets and vibrations are left out.", "method": "Plane-wave PAW DFT in VASP 6.6.1, in r²SCAN, HSE06 and PBEsol, all on that one structure, with a cutoff of 450 eV, real-space projectors, Gaussian smearing of 0.05 eV, the Γ point, and the Coulomb kernel cut off across the vacuum. The PAW files are Al_GW, N_GW, C, O and H. Each energy is the difference of two self-consistent total energies, with and without the hole (ΔSCF). The hole is spherical and has no spin, and the rest of the core is frozen. The runs have no spin. The electron leaves the slab. Our own classical correction turns the thin slab, with a hole in every cell, into a thick solid with one hole. It treats the hole as a charge in a layered dielectric (after Komsa and Pasquarello, Phys. Rev. Lett. 110, 095505, 2013), whose permittivity is the slab's own answer to a field in r²SCAN. With a hole the bands' fillings are held, with few or no empty bands, so VASP's warnings of too few bands and of their order are expected. The energy is minimised until a step gains under 3 meV, or for at most 16 steps (twice, if those still gain over 30), in PBEsol from the ground state's orbitals, and then in each other functional from the last one's. That aims at the state which grows out of the ground state, though where the hole pulls an empty level down, electrons can drift into it. Charges are Bader's, from critic2, and count the hole's own. They're only a rough guide to a shift, since a hole makes its atom's basin swell, and the border between two atoms of one element moves easily. So a species' gain of Bader electrons overstates what the hole draws from the slab, most of all where its atom is bonded to the surface. A bond here is a distance within about 0.4 Å of the sum of two covalent radii.", "scale": "The calculation gives only differences, so each functional is made to match one measured line of each element, which no shift depends on: O 1s at 539.9 eV in H2O gas (as given by Ozaki et al., 2016); C 1s at 290.84 eV in CH4 gas (as given by Wang and Chong, 2025); Al 2p3/2 at 72.7 eV from the Fermi level in aluminium (as given by Preobrajenski et al., 2021), with HSE06 made to match r²SCAN on AlCl3 gas instead; N 1s at 405.52 eV in NH3 gas (as given by Jana and Herbert, 2023). ", "known_errors": "Our lab check was on OH, water and small molecules on oxides, half of them on TiO₂. r²SCAN missed 14 measured shifts between two lines of one element in one sample by 0.30 eV on average, or 11% of their mean size (HSE06 by 0.31 eV and PBEsol by 0.29 eV), and by 1.1 at most, and had the right sign in 14 of the 14 of 0.2 eV or more. It missed 4 distances between lines of unlike elements by 0.34 eV on average, or 0.16% (HSE06 by 0.26 eV and PBEsol by 0.53 eV), and by 0.5 at most. That met our own marks. It had no case like this one, with such a species on this sort of substrate, so these values' errors may be larger. The scale of Al is set in a metallic crystal, and carries over to other materials less well. On such scales r²SCAN's binding energies of gases were off from measurements by -0.1 to +0.1 eV for Sn, -1.2 to -0.3 eV for Ti, -1.1 to -0.3 eV for Cr, +0.3 to +0.4 eV for Fe and +0.2 to +0.9 eV for Co (at most 0.3%), and no other element was tested. A distance between such a line and another element's has that error too, and shifts between like compounds should be surer. On the molecules by which we chose the PAW files, r²SCAN's shifts differed on average from those of all-electron PySCF, whose whole core relaxes, by 0.03 eV for O (2%; 8 molecules; 0.05 eV in the final-state part alone), 0.05 eV for C (1%; 10 molecules; 0.03 eV in the final-state part alone), 0.15 eV for Al (6%; 6 molecules; 0.09 eV in the final-state part alone) and 0.04 eV for N (1%; 8 molecules; 0.02 eV in the final-state part alone). In tests on a few insulators and semiconductors, a line moved by 0.03 eV on average and 0.16 at most with the holes twice as far apart, at the same coverage (21 holes, in PBEsol); by 0.03 eV on average and 0.10 at most with a thicker slab (9 holes, in PBEsol); by 0.01 eV on average and 0.08 at most with a finer k-mesh (15 holes, in PBEsol); by 0.03 eV on average and 0.13 at most with a cutoff of 600 eV and exact projectors (9 holes, in r²SCAN). Between our thin slabs of one compound, the distance of the substrate's own lines from each other varies by up to about 0.4 eV (0.7 in SrTiO₃). No shift of a surface species from a free molecule was checked against measurements, and such a one also has the error of the face's vacuum level. The lines are for this coverage, and include the field of the species in the other cells. In three PBEsol tests outside metals, a quarter of the coverage moved a line by 0.14 to 0.37 eV, or 14 to 27% of the species' change to the vacuum level. A line also depends on its structure: bonds 0.02 Å shorter moved one molecule's Hf 4f by 0.22 eV.", "substrate": {"about": "Its own lines are of a hole on one atom near the clean slab's middle, which is only 4 Å under its outermost atoms, moved by their initial-state shifts to the mean of that element's atoms there.", "binding_energy_eV": {"Al 2p3/2": {"r²SCAN": 77.53, "HSE06": 77.4, "PBEsol": 77.48}, "N 1s": {"r²SCAN": 401.11, "HSE06": 401.12, "PBEsol": 401.35}}, "electronic_permittivity_in_the_slab's_middle_in_r²SCAN": 4.4, "change_of_the_vacuum_level_from_the_clean_face's_in_r²SCAN_eV": -0.74}, "lines": [{"line": "O 1s", "atom": "O1", "which_is": "O in C2H3O2, bonded to C, and to Al of the surface", "atoms_like_it_with_itself": 2, "bond_lengths_ang": {"C": [1.26], "surface Al": [1.86]}, "height_over_the_clean_face's_outermost_heavy_atom_ang": 1.7, "binding_energy_eV": {"r²SCAN": 537.91, "HSE06": 537.86, "PBEsol": 537.93}, "shifts": [{"from": "free AcOH's O bonded to C", "eV": {"r²SCAN": -0.28, "HSE06": -0.34, "PBEsol": -0.33}, "initial-state_part_in_r²SCAN_eV": 1.35, "final-state_part_in_r²SCAN_eV": -1.63}], "in_r²SCAN": {"bader_charge_without_and_with_the_hole_e": [-1.34, -0.78], "species'_gain_of_bader_electrons_with_the_hole": 0.15, "range_of_the_like_atoms'_initial-state_shifts_from_this_one_eV": [0.0, 0.05], "correction_for_the_hole's_images_already_included_eV": 3.7}}, {"line": "C 1s", "atom": "C2", "which_is": "C in C2H3O2, bonded to 2 O and C", "atoms_like_it_with_itself": 1, "bond_lengths_ang": {"O": [1.26, 1.28], "C": [1.49]}, "height_over_the_clean_face's_outermost_heavy_atom_ang": 2.3, "rerun": "So r²SCAN and HSE06 were run again from r²SCAN's own ground state, which stops sooner, with less of that transfer, and those are the values here. Where a transfer is real, the first value may be the better one. PBEsol's correction for the images takes the new dipole too. At first r²SCAN gave 293.59 eV.", "doubt": "Its energy was slow to settle, probably as electrons drifted into a level that the hole pulls down. So every functional's value may include some or all of that transfer, and a measured line may be split, or lie higher. ", "binding_energy_eV": {"r²SCAN": 294.02, "HSE06": 294.34, "PBEsol": 293.78}, "shifts": [{"from": "free AcOH's C bonded to 2 O and C", "eV": {"r²SCAN": -1.24, "HSE06": -1.14, "PBEsol": -1.38}, "initial-state_part_in_r²SCAN_eV": 1.19, "final-state_part_in_r²SCAN_eV": -2.43}], "in_r²SCAN": {"bader_charge_without_and_with_the_hole_e": [1.63, 0.47], "species'_gain_of_bader_electrons_with_the_hole": 0.56, "correction_for_the_hole's_images_already_included_eV": 3.56}}, {"line": "C 1s", "atom": "C3", "which_is": "C in C2H3O2, bonded to 3 H and C", "atoms_like_it_with_itself": 1, "bond_lengths_ang": {"H": [1.09, 1.09, 1.09], "C": [1.49]}, "height_over_the_clean_face's_outermost_heavy_atom_ang": 3.6, "binding_energy_eV": {"r²SCAN": 290.89, "HSE06": 290.93, "PBEsol": 290.83}, "shifts": [{"from": "free AcOH's C bonded to 3 H and C", "eV": {"r²SCAN": -0.69, "HSE06": -0.67, "PBEsol": -0.73}, "initial-state_part_in_r²SCAN_eV": 0.48, "final-state_part_in_r²SCAN_eV": -1.17}], "in_r²SCAN": {"bader_charge_without_and_with_the_hole_e": [0.01, -1.11], "species'_gain_of_bader_electrons_with_the_hole": 0.13, "correction_for_the_hole's_images_already_included_eV": 4.07}}, {"line": "Al 2p3/2", "atom": "Al4", "which_is": "surface Al bonded to 3 N, and to O of the species", "atoms_like_it_with_itself": 1, "bond_lengths_ang": {"N": [1.8, 1.88, 1.9], "species O": [1.86]}, "height_over_the_clean_face's_outermost_heavy_atom_ang": 0.0, "binding_energy_eV": {"r²SCAN": 77.95, "HSE06": 77.86, "PBEsol": 77.89}, "shifts": [{"from": "the substrate's own line", "eV": {"r²SCAN": 0.42, "HSE06": 0.45, "PBEsol": 0.41}, "initial-state_part_in_r²SCAN_eV": 0.15, "final-state_part_in_r²SCAN_eV": 0.27}], "in_r²SCAN": {"bader_charge_without_and_with_the_hole_e": [2.42, 2.75], "correction_for_the_hole's_images_already_included_eV": 3.34}}, {"line": "Al 2p3/2", "atom": "Al5", "which_is": "surface Al bonded to 3 N, and to O of the species", "atoms_like_it_with_itself": 1, "bond_lengths_ang": {"N": [1.84, 1.86, 1.89], "species O": [1.83]}, "height_over_the_clean_face's_outermost_heavy_atom_ang": 0.0, "binding_energy_eV": {"r²SCAN": 78.6, "HSE06": 78.51, "PBEsol": 78.5}, "shifts": [{"from": "the substrate's own line", "eV": {"r²SCAN": 1.07, "HSE06": 1.11, "PBEsol": 1.02}, "initial-state_part_in_r²SCAN_eV": 0.74, "final-state_part_in_r²SCAN_eV": 0.33}], "in_r²SCAN": {"bader_charge_without_and_with_the_hole_e": [2.43, 2.77], "correction_for_the_hole's_images_already_included_eV": 3.35}}, {"line": "N 1s", "atom": "N6", "which_is": "surface N bonded to H and 3 Al", "atoms_like_it_with_itself": 1, "bond_lengths_ang": {"H": [1.02], "Al": [1.89, 1.89, 1.91]}, "height_over_the_clean_face's_outermost_heavy_atom_ang": 0.0, "binding_energy_eV": {"r²SCAN": 402.52, "HSE06": 402.53, "PBEsol": 402.66}, "shifts": [{"from": "the substrate's own line", "eV": {"r²SCAN": 1.41, "HSE06": 1.41, "PBEsol": 1.31}, "initial-state_part_in_r²SCAN_eV": 0.66, "final-state_part_in_r²SCAN_eV": 0.75}], "in_r²SCAN": {"bader_charge_without_and_with_the_hole_e": [-2.02, -1.59], "correction_for_the_hole's_images_already_included_eV": 3.33}}], "agreement_of_the_functionals": {"shifts_whose_sign_they_agree_on": 6, "shifts_whose_sign_they_disagree_on": 0, "their_mean_span": "0.10 eV, or 12% of the shifts' mean size"}, "clean_face's_top_atoms'_binding_energies_in_r²SCAN_eV": ["N bonded to 3 Al, 0.0 Å deep: 400.17", "Al bonded to 3 N, 0.2 Å deep: 78.31", "Al bonded to 4 N, 0.8 Å deep: 77.14", "N bonded to 4 Al, 0.8 Å deep: 401.69"], "structure": {"about": "In Å, with z along the outward normal. The atoms with lines are numbered, and the rest of the species and the slab's nearest atoms follow.", "cell_ang": [[10.556, 0.0, 0.0], [-4.685, 8.773, 0.0], [0.0, 0.0, 24.0]], "atoms": ["O1 0.00 0.00 0.00", "C2 1.10 0.33 0.53", "C3 1.46 -0.30 1.83", "Al4 -0.62 0.35 -1.72", "Al5 2.08 1.65 -1.74", "N6 1.25 3.34 -1.74", "O 1.94 1.13 0.01", "H 2.09 0.37 2.42", "H 2.05 -1.18 1.59", "H 0.58 -0.61 2.38", "H 1.09 3.59 -0.76", "N -1.50 1.92 -1.74", "N 1.02 0.45 -2.63", "N 3.74 1.91 -2.55", "Al 2.37 4.64 -2.55", "N -1.68 -1.00 -2.53", "Al -0.45 3.12 -2.57", "Al -3.13 1.68 -2.50", "Al 7.77 7.55 -2.54", "N 9.42 7.77 -1.76", "Al 10.54 9.02 -2.50", "N 2.59 4.10 -4.36", "N 9.28 4.82 -2.59", "Al 0.75 0.98 -4.40", "N -0.13 2.66 -4.39", "N 11.99 6.28 -2.57", "Al 3.47 2.43 -4.39", "Al -1.97 -0.47 -4.37", "N 3.97 4.82 -1.71", "Al 5.07 6.09 -2.47", "Al -3.40 -1.09 -1.93", "Al 4.80 3.27 -1.94", "N 6.74 6.26 -1.75", "Al 10.25 6.25 -1.99"]}, "run_times": ["the ground state of a slab in VASP, in PBEsol and then r²SCAN and then HSE06, with its answer to a field (104 atoms): 475 s on 16 vCPUs (AMD EPYC).", "a core hole of a slab in VASP, in PBEsol and then r²SCAN and then HSE06, 6 runs (104 atoms): 230 to 532 s each on 16 vCPUs (AMD EPYC, Intel Xeon).", "a core hole of a slab in VASP, in r²SCAN and then HSE06 (104 atoms): 508 s on 16 vCPUs (AMD EPYC)."]}